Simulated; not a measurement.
{"material": "amorphous Ti₆₃Hf₃₇ oxide", "nominal_atomic_percent": {"Hf": 12.33, "O": 66.67, "Ti": 21.0}, "how_its_cells_were_made": "The learned potential PET-MAD-S 1.6 cooled 6 melts of about 100 atoms (starting temperature 3300 to 4300 K) at 73 to 94 K/ps, with its pressure corrected to DFT's, to 45% of their starting temperature, and then to 300 K in a few ps. VASP, in r²SCAN+rVV10 without spin, then relaxed each glass's atoms and volume at 0 K. Springs kept the hot anions from pairing. So fast a quench leaves more disorder than a real glass has, and the composition may really crystallise or unmix.", "cell": "Number 4 of 6. One cell's values scatter about the glass's.", "atoms_in_the_cell": {"Hf": 12, "O": 66, "Ti": 21}, "structure": {"method": "A learned potential's quench, last relaxed in r²SCAN+rVV10 by our DFT code.", "cubic_cell_side_angstrom": 10.488, "positions_angstrom": {"Hf": [[5.53, 2.11, 7.36], [2.78, 2.42, 5.8], [2.41, 0.37, 3.24], [8.22, 2.78, 4.64], [6.2, 4.61, 2.35], [5.68, 9.01, 9.02], [4.61, 5.38, 8.65], [0.12, 7.41, 10.01], [8.98, 4.34, 10.36], [0.98, 9.68, 6.52], [7.51, 10.15, 1.31], [5.81, 2.19, 0.01]], "O": [[5.44, 7.37, 4.89], [10.03, 3.45, 1.36], [2.64, 8.49, 6.42], [0.86, 8.16, 8.12], [4.26, 0.48, 2.11], [9.61, 3.09, 6.18], [3.62, 1.38, 7.4], [1.74, 0.73, 5.34], [1.68, 3.0, 7.45], [8.17, 4.43, 8.33], [3.66, 1.56, 10.24], [6.33, 9.14, 2.66], [8.43, 6.47, 6.39], [4.53, 7.53, 8.22], [6.64, 1.37, 1.78], [4.51, 8.43, 0.45], [8.81, 0.6, 7.84], [4.38, 4.76, 3.57], [9.75, 9.24, 9.87], [2.05, 2.14, 1.89], [6.13, 10.43, 7.46], [7.15, 8.56, 0.09], [8.65, 6.47, 9.77], [9.08, 0.92, 0.61], [1.11, 8.98, 4.28], [0.37, 5.36, 6.9], [6.98, 2.1, 8.81], [9.3, 4.38, 3.94], [4.93, 3.41, 8.87], [8.66, 0.96, 4.2], [6.72, 5.38, 4.32], [2.11, 3.44, 9.74], [0.75, 6.02, 4.09], [3.2, 6.16, 5.25], [2.96, 7.04, 2.82], [9.67, 2.69, 9.21], [0.36, 0.7, 2.93], [1.72, 3.82, 4.73], [10.43, 6.95, 1.48], [3.61, 1.94, 4.0], [2.72, 5.8, 8.09], [5.65, 6.42, 1.64], [2.16, 4.74, 1.88], [6.26, 6.27, 9.51], [5.76, 0.57, 4.61], [0.28, 5.32, 9.66], [7.41, 8.3, 7.98], [8.75, 7.24, 3.79], [9.59, 9.53, 5.88], [2.23, 9.72, 1.48], [2.18, 7.45, 10.23], [1.01, 1.12, 10.31], [4.5, 3.62, 6.14], [7.26, 8.96, 5.28], [4.75, 3.24, 1.53], [6.52, 3.02, 3.61], [7.07, 3.77, 0.53], [8.14, 5.6, 1.7], [5.98, 5.64, 7.03], [8.96, 9.37, 2.46], [0.99, 0.49, 8.04], [3.41, 9.65, 9.04], [3.89, 5.42, 0.07], [5.83, 0.14, 10.26], [7.15, 2.55, 6.3], [3.69, 9.36, 4.09]], "Ti": [[2.52, 5.25, 3.56], [2.95, 3.4, 0.91], [2.63, 7.96, 4.59], [9.72, 9.98, 3.9], [7.8, 9.7, 6.91], [3.63, 10.16, 0.53], [0.15, 4.59, 5.33], [2.73, 8.03, 8.41], [4.95, 5.44, 5.25], [7.43, 7.0, 4.99], [9.96, 0.45, 9.41], [8.57, 2.59, 7.77], [5.64, 9.21, 4.25], [9.72, 6.07, 2.84], [7.6, 6.13, 7.98], [7.12, 6.82, 0.54], [2.29, 1.71, 8.83], [0.19, 1.78, 1.38], [5.3, 1.61, 3.22], [1.33, 4.67, 8.32], [3.57, 6.96, 1.02]]}}, "density": {"method": "The volume that VASP's r²SCAN+rVV10 gave after the learned potential's quench.", "known_error": "It was 4% from the measured density (root mean square) in 45 oxide glasses and dense films.", "g_per_cm3": 6.05}, "thermal_conductivity": {"method": "Calculated by the harmonic theory of Allen and Feldman, in r²SCAN+rVV10 without spin, by our plane-wave PAW DFT code. That relaxed the cell's atoms again at its volume, to 0.003 eV/Å, and found its force constants by perturbation theory, at 500 eV and Γ. They were interpolated to 4×4×4 wavevectors, with the long-ranged forces of the Born charges. A mode's diffusivity sums its couplings to the others by the heat flux, and we gave that sum's delta function a Gaussian's standard deviation of 1.2 meV, which is four spacings of the lower half of the modes. The modes have Bose–Einstein statistics, and the structure is frozen at every temperature. Anharmonicity, the long free paths of sound waves, any electrons' heat and a film's interfaces are left out.", "known_error": "It usually reads low, and it failed its check on films. For about 55 bulk oxide glasses at room temperature, it gave a median 0.8 of the measured value, and 0.65 to 1.1 for eight in ten. About a quarter of those were measured as diffusivities, which we multiplied by our own heat capacities. For 19 oxide and nitride films the median was 0.8 too, but that range was 0.5 to 1.6, and it predicted the changes between one laboratory's films no better than assuming none. In–Zn and In–Ga–Zn oxides read 0.45 to 0.75, and no oxide of Hf or Zr could be checked. Other temperatures are nearly unchecked, and the cold values can be much lower still, as Si₃N₄'s was at 100 K.", "at_300_k_w_per_m_k": 0.962, "along_x_y_and_z_at_300_k_w_per_m_k": [0.929, 0.964, 0.994], "by_temperature_w_per_m_k": {"100 K": 0.419, "150 K": 0.617, "200 K": 0.769, "250 K": 0.881, "300 K": 0.962, "400 K": 1.07, "500 K": 1.12, "600 K": 1.16}}, "dielectric_response": {"method": "Perturbation theory in r²SCAN+rVV10 by our DFT code, on a shifted 2×2×2 mesh, with the ions' part from the harmonic modes at Γ. One soft mode can dominate that part in a cell.", "known_error": "These weren't themselves checked against measurements. In 356 oxide cells both constants were a median 2% above those of a method in VASP, whose static constant erred by about 25% against measured oxides. That one was 1.6 to 1.8 times too high for five of nine films with much La or Zr, and only 0.4 to 0.6 of the four highest measured constants, those of Nb₂O₅, SrTa₂O₆, LaLuO₃ and a bismuth borate.", "electronic_dielectric_constant": 5.09, "static_dielectric_constant": 24.3, "mean_born_charges_e": {"Hf": 5.33, "O": -2.59, "Ti": 5.1}}, "run_times": ["r²SCAN+rVV10 relaxation, perturbation theory with a field and Allen–Feldman sums in our DFT code (99 atoms): 662 s on 16 vCPUs (AMD EPYC)."]}